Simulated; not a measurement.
{"formula": "ZnGa2S4", "space_group": "I-4", "property": "self-trapping of a carrier as a small polaron", "of": {"carrier": "electron"}, "method": {"name": "r²SCAN supercell at one k-point, searched from several distortions in PBEsol, with the carrier's self-interaction avoided by taking its energy from an orbital of the distorted, neutral cell and its forces from a run with a twentieth of it, and corrected for the cell's size", "program": "VASP 6.6.1, with our DFT code for the permittivities, and pydefect 0.10.1 for the correction", "known_error": "In 34 cases in oxides and halides, of which only three were free holes, it agreed with measurement on whether a carrier traps itself."}, "notes": ["A starting distortion around a single atom was calculated for Ga, and for no other element.", "The remaining notes are on the crystal's structure and ground state.", "The gap in r²SCAN is typically 20 to 30% too narrow, by our tests."], "structure": {"cell": {"a": 5.311, "c": 10.399}, "sites": [["Zn", "2a", 0, 0, 0], ["Ga", "2b", 0, 0, 0.5], ["Ga", "2c", 0, 0.5, 0.25], ["S", "8g", 0.241, 0.2503, 0.6301]], "relaxed_in": "r²SCAN", "starting_structure": "a calculated one from the Materials Project"}, "values": {"trapping_energy_eV": 0.0}, "ground_state": {"method": "r²SCAN", "program": "our DFT code", "energy_above_hull_meV_per_atom": 0, "magnetic_order": "none"}, "notes_on_the_results": {"notes": ["The supercell has 56 atoms, and its images lie 10.6 Å apart. In that cell, at one mean-value k-point, away from Γ, VASP relaxed three starting distortions with PBEsol, and then with r²SCAN the two lowest that stayed localised. In r²SCAN, at that k-point, the undistorted cell's lowest empty orbital is 53% on S, 34% on Ga and 13% on Zn, counting only what lies within spheres about the atoms, which would miss much of it if it is s-like.", "No self-trapped electron was found. Held on a single Ga (one with 4 S neighbours), it costs 0.35 eV more than a free electron at the conduction-band bottom, and is on the verge of spreading out. So the trapping energy is given as 0. A large polaron, wider than the cell, isn't ruled out."]}, "run_times": {"this_property": ["Our DFT code, r²SCAN single point (7 atoms, 75 k-points): 6 s on 4 vCPUs (AMD EPYC).", "Our DFT code, r²SCAN DFPT Γ-point phonons, permittivity and Born charges with their ground state (7 atoms, 5×5×5 k-mesh, further k-points of its own for the field's response): 15 s on 16 vCPUs (AMD EPYC).", "pydefect, finite-size charge corrections, 5 runs: 3 to 6 s each on 4 vCPUs (AMD EPYC), summing to 20 s."]}}